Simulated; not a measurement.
{"formula": "MnGeF4", "space_group": "Pmn2_1", "property": "band gap and magnetic moments under pressure", "method": {"name": "r²SCAN+U (U = 1.7 eV on Mn), from cells of slightly less and more volume with the shape and atoms relaxed, at 0 K", "program": "dft", "known_error": "In our tests of r²SCAN on nine mostly stiff crystals without moments, the gap's dE/d ln V was on average 1.0 eV from the measured one and its dE/dP 7 meV per GPa, though a soft crystal's error per GPa can be many times that, and those tests say nothing of a magnet's slopes."}, "notes": ["The remaining notes are on the crystal's structure and ground state.", "In our tests on five chlorides and bromides, the gap in r²SCAN with a U was up to 1.5 eV too narrow. We have tested no fluoride, whose gap may be several eV too narrow.", "r²SCAN+U can choose the wrong magnetic order, or give one to a crystal that really has none."], "caution": "Some of these results are doubtful; see the notes after them.", "values": {"gap_slope_with_pressure_meV_per_GPa": null, "gap_slope_with_log_volume_eV": null, "least_direct_gap_slope_with_log_volume_eV": null, "log_moment_slope_with_log_volume": null, "hydrostatic_bulk_modulus_GPa": null}, "structure": {"cell": {"a": 6.591, "b": 3.902, "c": 6.924}, "sites": [["Mn", "2a", 0, 0.0186, 0], ["Ge", "2a", 0, 0.5593, 0.4868], ["F", "2a", 0, 0.5205, 0.1002], ["F", "2a", 0, 0.7882, 0.7256], ["F", "4b", 0.2031, 0.8641, 0.3994]], "relaxed_in": "r²SCAN+U (U = 1.7 eV on Mn)", "starting_structure": "a calculated one from the Alexandria database"}, "ground_state": {"method": "r²SCAN+U", "program": "dft", "energy_above_hull_meV_per_atom": 107, "band_gap_eV": 4.19, "magnetic_order": "antiferromagnetic"}, "notes_on_the_results": {"notes": ["Under pressure the cell has a strain that costs next to nothing, so no slope is given.", "Its elastic constants didn't settle whether the structure is mechanically stable, and these results are for it with its symmetry kept.", "The remaining notes are on the crystal's structure and ground state.", "The crystal's relaxation moved far from the starting structure."]}, "run_times": {"this_property": ["r²SCAN+U relaxation in a fixed cell, 5 runs (24 atoms, 5×5×5 k-mesh, spin-polarised): from 83 s (5 steps) to 2.5 min (11 steps) on 16 vCPUs (AMD EPYC), summing to 9.6 min."]}}